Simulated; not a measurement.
{"formula": "Sr7CaRh2O12", "space_group": "R32", "property": "relaxed structure and formation energy", "method": {"name": "r²SCAN", "program": "dft", "known_error": "On oxides and halides in our tests, it missed measured formation enthalpies by 0.07 eV per atom and volumes by 1% on average. Its competing phases and elements may have used any of our builds. Put on one zero, their energies agreed within 0.13 meV per atom in nine of ten, but about one magnetic run in fifty ended in another state."}, "notes": ["A learned potential took the relaxation's first steps, and DFT finished it. No distortion of lower symmetry was looked for, except any that an order of spins or orbitals brings, so the crystal may be unstable against one.", "The hull is built from a list of measured and predicted phases of these elements, in the same method. Most of those were relaxed by a learned potential and then loosely by DFT, which in a few left the potential's cell as it was.", "In our tests the cohesive energies of 22 transition metals missed by 0.4 eV per atom on average, and a compound carries its elements' errors in proportion.", "A label such as Sr1 counts that element's sites, in the structure's order.", "The formation energy is relative to fcc Sr (ferromagnetic in r²SCAN, unlike the real metal; the moments lower that metal by about 8 meV per Sr atom), fcc Ca, fcc Rh and O₂ molecules.", "Our list of phases has no other structure of this formula, so none was compared.", "The calculation leaves out spin–orbit coupling, which is strong on Rh, and can change or remove the moments, and with them the order and any gap.", "r²SCAN can choose the wrong magnetic order, or give one to a crystal that really has none."], "caution": "Some of these results are doubtful; see the notes after them.", "structure": {"cell": {"a": 9.723, "c": 11.646}, "sites": [["Sr", "3a", 0, 0, 0], ["Sr", "9d", 0.3672, 0, 0], ["Sr", "9e", 0.635, 0, 0.5], ["Ca", "3b", 0, 0, 0.5], ["Rh", "6c", 0, 0, 0.2536], ["O", "18f", 0.0252, 0.1828, 0.1523], ["O", "18f", 0.025, 0.8445, 0.6436]], "relaxed_in": "r²SCAN", "before_relaxation": {"source": "a guess, made by putting other elements into another crystal's structure, and relaxing or resizing it with learned potentials", "space_group": "R32", "cell": {"a": 9.704, "c": 11.631}, "sites": [["Sr", "3a", 0, 0, 0], ["Sr", "9d", 0.3673, 0, 0], ["Sr", "9e", 0.6348, 0, 0.5], ["Ca", "3b", 0, 0, 0.5], ["Rh", "6c", 0, 0, 0.2536], ["O", "18f", 0.0245, 0.1826, 0.1519], ["O", "18f", 0.0243, 0.844, 0.6433]]}}, "values": {"formation_energy_eV_per_atom": -2.547, "energy_above_hull_meV_per_atom": 2, "cohesive_energy_eV_per_atom": 5.26, "band_gap_eV": 0.12, "gap_is_direct": true, "least_direct_gap_eV": 0.12, "density_g_per_cm3": 5.49, "volume_Å3_per_atom": 14.45, "magnetic_order": "ferromagnetic", "kind_of_order_is_decided_in_this_method": true, "net_moment_μB_per_formula_unit": 2.0, "dimensions_of_bonding": 3, "is_polar": false, "nearest_neighbours_Å": {"Rh–O": 2.04, "Ca–O": 2.35, "Sr–O": 2.43}, "neighbours": {"Sr1": "6 O at 2.43 Å [distorted SrO₆ trigonal prism]", "Sr2 and Sr3": "8 O at 2.54 to 2.76 Å", "Ca": "6 O at 2.35 Å [distorted CaO₆ trigonal prism]", "Rh": "6 O at 2.04 Å [RhO₆ octahedron]", "O1": "1 Rh at 2.04 Å and 5 Sr at 2.43 to 2.76 Å", "O2": "1 Rh at 2.04 Å, 1 Ca at 2.35 Å and 4 Sr at 2.55 to 2.75 Å"}, "shortest_distances_of_other_pairs_Å": {"Ca–Rh": 2.87, "Sr–Rh": 2.95, "Sr–Ca": 3.55, "Sr–Sr": 3.57}, "lowest_mixture_of_other_formulas": [{"formula": "Sr4RhO6", "space_group": "R-3c", "share_of_atoms": 0.5, "formation_energy_eV_per_atom": -2.512, "structure_is_from": "the Materials Project"}, {"formula": "Sr3CaRhO6", "space_group": "R-3c", "share_of_atoms": 0.5, "formation_energy_eV_per_atom": -2.586, "structure_is_by_analogy": true}], "energy_above_that_mixture_meV_per_atom": 2}, "notes_on_the_results": {"notes": ["Through its 6 O, Sr1 shares faces with 2 Rh, edges with 9 Sr, and corners with 6 Sr (Sr–O–Sr 170°). Through its 8 O, Sr2 shares faces with 4 Sr and 2 Rh, edges with 5 Sr and 2 Ca, and corners with 6 Sr and 2 Rh. Through its 8 O, Sr3 shares faces with 4 Sr and 2 Rh, edges with 6 Sr and 1 Ca, and corners with 4 Sr, 2 Ca and 2 Rh. Through its 6 O, Ca shares faces with 2 Rh, edges with 9 Sr, and corners with 6 Sr. Through its 6 O, Rh shares faces with 7 Sr and 1 Ca, and corners with 6 Sr.", "The relaxed crystal is itself among the listed phases, one built by analogy with a form of Sr₇CaIr₂O₁₂.", "A distortion to a lower symmetry strains the crystal by up to 0.8% and shifts atoms by up to 0.04 Å, which is averaged out in the structure that is given. Before that averaging, Rh has 6 O at 2.01 to 2.08 Å.", "The band gap is direct, at a point near k = (0.09, 0.09, 0). Both edges of the gap belong to the minority spin. The conduction bands are as low at Γ, to within 0.01 eV. Here k is in the reciprocal axes of the conventional cell.", "Without a U, the gap in r²SCAN of a compound with moments on an open d shell can be several times too narrow."]}, "run_times": {"relaxation_and_ground_state": ["The learned potential PET-MAD, first guess at the structure, which DFT may not use (22 atoms): 13 s on 4 vCPUs (Intel Xeon).", "r²SCAN single point, 3 runs (22 atoms): from 16 s (108 k-points, light settings) to 28 s (54 k-points, spin-polarised, light settings) on 4 vCPUs (AMD EPYC), summing to 64 s.", "r²SCAN single point, 23 runs (spin-polarised): from 13 s (22 atoms, 100 k-points, light settings) to 5.7 min (44 atoms, 216 k-points) on 16 vCPUs (AMD EPYC), summing to 21 min.", "r²SCAN relaxation, 5 runs (spin-polarised): from 30 s (22 atoms, 128 k-points, 5 steps) to 5.1 min (44 atoms, 72 k-points, 7 steps) on 16 vCPUs (AMD EPYC), summing to 11 min.", "r²SCAN single point with band energies, 3 runs (22 atoms, 128 k-points, spin-polarised): from 49 s (bands at 27 k-points) to 69 s (bands at 130 k-points) on 16 vCPUs (AMD EPYC), summing to 2.8 min.", "Together these used 9.5 vCPU-hours."]}}